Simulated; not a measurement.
{"series": "SiH2OC(CH3)(CHC(CH3)(O))* → acac* + SiH2* (acac is acetylacetonate, C5H7O2), on the clean faces of conductors", "what_changes": "the face", "about": "These values are gathered from the members' own records, and the series may have further members that aren't given here. A pair of members is compared in the methods that have both. The methods disagree on it if two put it in opposite orders, each by more than any stated margin, and it's otherwise too close to tell if one is within that margin. Signs are counted likewise. A percentage is null where the mean size is within the margin. Agreement between methods doesn't show that they're right.", "quantities": [{"quantity": "the reaction's energy, in eV", "methods_and_checks": ["Plane-wave PAW DFT. rev-vdW-DF2 made the structures and vibrations, from starts that learned potentials proposed, and r²SCAN+rVV10, optB88-vdW and RPBE are single points on those structures. optB88-vdW is close kin to rev-vdW-DF2, so their agreement shows little, and RPBE has no dispersion, so it binds large fragments too weakly. A star marks what is adsorbed. Each fragment is alone in its cell on a clean face, where a film that grows is crowded and rough. Energies are electronic, with no zero-point energy unless they say so. Against 9 binding energies of H, O and small molecules on Ru, Rh and Ir, derived from measurements, the mean absolute error was 0.33 eV (29% of the mean size) in rev-vdW-DF2, 0.49 (43%) in r²SCAN+rVV10, 0.33 (29%) in optB88-vdW and 0.29 (25%) in RPBE. In rev-vdW-DF2, all of them were too strong. RPBE's error is mostly that of NH₃ and two alkanes, which it binds too weakly or not at all. In rev-vdW-DF2, 7 differences between them of over 0.2 eV (0.61 on average) were 25% off, and 100% had the right sign. So rev-vdW-DF2 missed our pass mark (0.2 eV and 25%, with differences under 50% off and 85% right in sign). Trends between faces are barely tested. No measured case had a halogen, a precursor or a large ligand, or was on Mo or a compound."], "members": [{"member": "Co(0001)", "rev-vdW-DF2": 0.24, "r²SCAN+rVV10": 0.24, "optB88-vdW": 0.23, "RPBE": 0.2}, {"member": "CoSi(100)", "rev-vdW-DF2": 0.63, "r²SCAN+rVV10": 0.54, "optB88-vdW": 0.65, "RPBE": 0.55}, {"member": "CoSi₂(110)", "rev-vdW-DF2": 0.26, "r²SCAN+rVV10": 0.32, "optB88-vdW": 0.23, "RPBE": 0.01}, {"member": "CoSi₂(111)", "rev-vdW-DF2": 0.34, "r²SCAN+rVV10": 0.44, "optB88-vdW": 0.21, "RPBE": -0.14}, {"member": "CsCl-type RuSi(110)", "rev-vdW-DF2": 0.67, "r²SCAN+rVV10": 0.74, "optB88-vdW": 0.62, "RPBE": 0.41}, {"member": "Cu(111)", "rev-vdW-DF2": 0.68, "r²SCAN+rVV10": 0.46, "optB88-vdW": 0.76, "RPBE": 0.62}, {"member": "Ir(100)", "rev-vdW-DF2": 0.02, "r²SCAN+rVV10": 0.0, "optB88-vdW": 0.06, "RPBE": -0.12}, {"member": "Ir(111)", "note": "SiH2OC(CH3)(CHC(CH3)(O))* has a pose 0.74 eV lower in rev-vdW-DF2 that counts as broken, though its Si–H distance is only 2.19 Å, so its energy depends on where a bond is taken to end.", "rev-vdW-DF2": 0.15, "r²SCAN+rVV10": 0.15, "optB88-vdW": 0.18, "RPBE": -0.02}, {"member": "Ir(211)", "note": "SiH2OC(CH3)(CHC(CH3)(O))* has a pose 0.67 eV lower in rev-vdW-DF2 that counts as broken, though its Si–H distance is only 2.13 Å, so its energy depends on where a bond is taken to end.", "rev-vdW-DF2": -0.15, "r²SCAN+rVV10": -0.18, "optB88-vdW": -0.05, "RPBE": -0.29}, {"member": "IrSi(011)", "rev-vdW-DF2": 0.53, "r²SCAN+rVV10": 0.47, "optB88-vdW": 0.67, "RPBE": 0.72}, {"member": "MnP-type RhSi(011)", "rev-vdW-DF2": 0.74, "r²SCAN+rVV10": 0.83, "optB88-vdW": 0.82, "RPBE": 0.91}, {"member": "Mo(110)", "rev-vdW-DF2": -0.62, "r²SCAN+rVV10": -0.68, "optB88-vdW": -0.63, "RPBE": -0.78}, {"member": "Mo(111)", "rev-vdW-DF2": -0.43, "r²SCAN+rVV10": -0.49, "optB88-vdW": -0.41, "RPBE": -0.46}, {"member": "Mo(321)", "rev-vdW-DF2": -0.55, "r²SCAN+rVV10": -0.56, "optB88-vdW": -0.63, "RPBE": -0.84}, {"member": "Ni(111)", "rev-vdW-DF2": 0.29, "r²SCAN+rVV10": 0.15, "optB88-vdW": 0.3, "RPBE": 0.23}, {"member": "NiSi(010)", "rev-vdW-DF2": -0.45, "r²SCAN+rVV10": -0.63, "optB88-vdW": -0.51, "RPBE": -0.64}, {"member": "NiSi(111)", "rev-vdW-DF2": -0.07, "r²SCAN+rVV10": -0.06, "optB88-vdW": -0.11, "RPBE": -0.46}, {"member": "NiSi₂(111)", "rev-vdW-DF2": 0.63, "r²SCAN+rVV10": 0.7, "optB88-vdW": 0.71, "RPBE": 0.31}, {"member": "Pt(111)", "rev-vdW-DF2": 0.49, "r²SCAN+rVV10": 0.45, "optB88-vdW": 0.58, "RPBE": 0.37}, {"member": "PtSi(011)", "rev-vdW-DF2": 0.47, "r²SCAN+rVV10": 0.39, "optB88-vdW": 0.5, "RPBE": 0.14}, {"member": "Rh(211)", "rev-vdW-DF2": 0.04, "r²SCAN+rVV10": 0.08, "optB88-vdW": 0.02, "RPBE": -0.19}, {"member": "Ru(0001)", "rev-vdW-DF2": -0.01, "r²SCAN+rVV10": -0.02, "optB88-vdW": 0.03, "RPBE": -0.1}, {"member": "Ru(10-11)", "rev-vdW-DF2": -0.7, "r²SCAN+rVV10": -0.81, "optB88-vdW": -0.59, "RPBE": -0.62}, {"member": "Ru(10-15)", "rev-vdW-DF2": -0.04, "r²SCAN+rVV10": 0.06, "optB88-vdW": -0.1, "RPBE": -0.55}, {"member": "ScSi(010)", "rev-vdW-DF2": -0.47, "r²SCAN+rVV10": -0.54, "optB88-vdW": -0.38, "RPBE": -0.67}], "agreement": {"margin": 0.05, "all methods but RPBE": {"on_each_member's_sign": {"agree": 20, "disagree": 1, "too_close_to_tell": 4}, "on_each_pair's_order": {"agree": 253, "disagree": 9, "too_close_to_tell": 38}}, "all methods": {"on_each_member's_sign": {"agree": 17, "disagree": 4, "too_close_to_tell": 4}, "on_each_pair's_order": {"agree": 243, "disagree": 32, "too_close_to_tell": 25}}, "r²SCAN+rVV10 against rev-vdW-DF2": {"on_each_member's_sign": {"agree": 21, "disagree": 0, "too_close_to_tell": 4}, "on_each_pair's_order": {"agree": 267, "disagree": 2, "too_close_to_tell": 31}, "mean_difference": -0.0256, "mean_absolute_difference_as_percent_of_the_mean_size": 17.8, "mean_absolute_difference_in_changes_between_members_as_percent_of_their_mean_size": 18.6}, "optB88-vdW against rev-vdW-DF2": {"on_each_member's_sign": {"agree": 20, "disagree": 0, "too_close_to_tell": 5}, "on_each_pair's_order": {"agree": 266, "disagree": 1, "too_close_to_tell": 33}, "mean_difference": 0.0188, "mean_absolute_difference_as_percent_of_the_mean_size": 15.0, "mean_absolute_difference_in_changes_between_members_as_percent_of_their_mean_size": 15.0}, "RPBE against rev-vdW-DF2": {"on_each_member's_sign": {"agree": 18, "disagree": 1, "too_close_to_tell": 6}, "on_each_pair's_order": {"agree": 256, "disagree": 16, "too_close_to_tell": 28}, "mean_difference": -0.164, "mean_absolute_difference_as_percent_of_the_mean_size": 51.5, "mean_absolute_difference_in_changes_between_members_as_percent_of_their_mean_size": 37.8}}}, {"quantity": "the barrier, as the rise from the reactants to the highest of them, the top and the products, in eV", "methods_and_checks": ["Plane-wave PAW DFT. rev-vdW-DF2 made the structures and vibrations, from starts that learned potentials proposed, and r²SCAN+rVV10, optB88-vdW and RPBE are single points on those structures. optB88-vdW is close kin to rev-vdW-DF2, so their agreement shows little, and RPBE has no dispersion, so it binds large fragments too weakly. A star marks what is adsorbed. Each fragment is alone in its cell on a clean face, where a film that grows is crowded and rough. Energies are electronic, with no zero-point energy unless they say so. Against 15 barriers of small molecules on Ru, Rh, Ir and NiAl, derived from measurements (three are those of functionals that match molecular beams, one of them RPBE), the mean absolute error was 0.41 eV (46% of the mean size) in rev-vdW-DF2, 0.50 (55%) in r²SCAN+rVV10, 0.35 (39%) in optB88-vdW and 0.16 (18%) in RPBE. On average rev-vdW-DF2 put the 7 from the gas 0.56 eV (77%) too low, the 5 splittings on the surface 0.29 eV (31%) too low and the 3 recombinations 0.28 eV (22%) too high. In rev-vdW-DF2, 29 differences between them of over 0.2 eV (0.87 on average) were 58% off, and 86% had the right sign. So rev-vdW-DF2 missed our pass mark (0.2 eV and 25%, with differences under 50% off and 85% right in sign). RPBE met it. Trends between faces are barely tested. No measured case had a halogen, a precursor or a large ligand, or was on Mo or a silicide."], "members": [{"member": "Co(0001)", "note": "On a rigid slab the saddle has no imaginary mode, so its lowest one is left out of the rates. ", "rev-vdW-DF2": 0.75, "r²SCAN+rVV10": 0.88, "optB88-vdW": 0.74, "RPBE": 0.82}, {"member": "CoSi(100)", "note": "Further bonds part past its top.", "rev-vdW-DF2": 1.16, "r²SCAN+rVV10": 1.15, "optB88-vdW": 1.2, "RPBE": 1.21}, {"member": "CoSi₂(110)", "rev-vdW-DF2": 0.91, "r²SCAN+rVV10": 1.14, "optB88-vdW": 0.81, "RPBE": 0.89}, {"member": "CoSi₂(111)", "rev-vdW-DF2": 0.85, "r²SCAN+rVV10": 1.02, "optB88-vdW": 0.74, "RPBE": 0.71}, {"member": "CsCl-type RuSi(110)", "rev-vdW-DF2": 1.04, "r²SCAN+rVV10": 1.13, "optB88-vdW": 1.04, "RPBE": 1.03}, {"member": "Cu(111)", "rev-vdW-DF2": 0.82, "r²SCAN+rVV10": 0.68, "optB88-vdW": 0.89, "RPBE": 0.96}, {"member": "Ir(100)", "note": "The saddle's mode hardly changes the reacting O–Si distance, so it's mainly another motion, such as a turn, a slide or an approach to the slab. Further bonds part past its top.", "rev-vdW-DF2": 0.22, "r²SCAN+rVV10": 0.22, "optB88-vdW": 0.28, "RPBE": 0.26}, {"member": "Ir(111)", "note": "On the lowest proposed path DFT couldn't converge this step's saddle, so the barrier is only an estimate, which may be too high or too low. Further bonds part past its top. SiH2OC(CH3)(CHC(CH3)(O))* has a pose 0.74 eV lower in rev-vdW-DF2 that counts as broken, though its Si–H distance is only 2.19 Å, so its energy depends on where a bond is taken to end.", "rev-vdW-DF2": 0.15, "r²SCAN+rVV10": 0.15, "optB88-vdW": 0.18, "RPBE": 0.0}, {"member": "Ir(211)", "note": "SiH2OC(CH3)(CHC(CH3)(O))* has a pose 0.67 eV lower in rev-vdW-DF2 that counts as broken, though its Si–H distance is only 2.13 Å, so its energy depends on where a bond is taken to end. On a rigid slab the saddle has no imaginary mode, so its lowest one is left out of the rates. ", "rev-vdW-DF2": 0.67, "r²SCAN+rVV10": 0.66, "optB88-vdW": 0.74, "RPBE": 0.69}, {"member": "IrSi(011)", "note": "The saddle's mode hardly changes the reacting O–Si distance, so it's mainly another motion, such as a turn, a slide or an approach to the slab.", "rev-vdW-DF2": 1.22, "r²SCAN+rVV10": 1.31, "optB88-vdW": 1.16, "RPBE": 1.03}, {"member": "MnP-type RhSi(011)", "rev-vdW-DF2": 1.18, "r²SCAN+rVV10": 1.29, "optB88-vdW": 1.13, "RPBE": 0.94}, {"member": "Mo(110)", "rev-vdW-DF2": 0.05, "r²SCAN+rVV10": 0.07, "optB88-vdW": 0.05, "RPBE": 0.03}, {"member": "Mo(111)", "rev-vdW-DF2": 0.46, "r²SCAN+rVV10": 0.45, "optB88-vdW": 0.44, "RPBE": 0.29}, {"member": "Mo(321)", "rev-vdW-DF2": 0.61, "r²SCAN+rVV10": 0.71, "optB88-vdW": 0.52, "RPBE": 0.32}, {"member": "Ni(111)", "note": "On a rigid slab the saddle has no imaginary mode, so its lowest one is left out of the rates.", "rev-vdW-DF2": 0.61, "r²SCAN+rVV10": 0.5, "optB88-vdW": 0.62, "RPBE": 0.63}, {"member": "NiSi(010)", "rev-vdW-DF2": 0.12, "r²SCAN+rVV10": 0.13, "optB88-vdW": 0.12, "RPBE": 0.09}, {"member": "NiSi(111)", "rev-vdW-DF2": 0.98, "r²SCAN+rVV10": 1.1, "optB88-vdW": 0.9, "RPBE": 0.71}, {"member": "NiSi₂(111)", "rev-vdW-DF2": 1.12, "r²SCAN+rVV10": 1.28, "optB88-vdW": 1.16, "RPBE": 0.76}, {"member": "Pt(111)", "rev-vdW-DF2": 0.76, "r²SCAN+rVV10": 0.87, "optB88-vdW": 0.76, "RPBE": 0.44}, {"member": "PtSi(011)", "rev-vdW-DF2": 1.24, "r²SCAN+rVV10": 1.3, "optB88-vdW": 1.23, "RPBE": 1.05}, {"member": "Rh(100)", "note": "The saddle's mode hardly changes the reacting O–Si distance, so it's mainly another motion, such as a turn, a slide or an approach to the slab. Further bonds part past its top.", "rev-vdW-DF2": 0.07, "r²SCAN+rVV10": 0.06, "optB88-vdW": 0.1, "RPBE": 0.09}, {"member": "Rh(211)", "rev-vdW-DF2": 0.83, "r²SCAN+rVV10": 0.97, "optB88-vdW": 0.75, "RPBE": 0.59}, {"member": "Ru(0001)", "rev-vdW-DF2": 0.58, "r²SCAN+rVV10": 0.56, "optB88-vdW": 0.59, "RPBE": 0.47}, {"member": "Ru(10-11)", "rev-vdW-DF2": 0.09, "r²SCAN+rVV10": 0.09, "optB88-vdW": 0.11, "RPBE": 0.08}, {"member": "Ru(10-15)", "note": "On the lowest proposed path DFT couldn't converge this step's saddle, so the barrier is only an estimate, which may be too high or too low.", "rev-vdW-DF2": 0.35, "r²SCAN+rVV10": 0.41, "optB88-vdW": 0.3, "RPBE": 0.0}, {"member": "ScSi(010)", "rev-vdW-DF2": 0.35, "r²SCAN+rVV10": 0.39, "optB88-vdW": 0.41, "RPBE": 0.33}], "agreement": {"margin": 0.05, "all methods but RPBE": {"on_each_member's_sign": {"agree": 25, "disagree": 0, "too_close_to_tell": 1}, "on_each_pair's_order": {"agree": 275, "disagree": 8, "too_close_to_tell": 42}}, "all methods": {"on_each_member's_sign": {"agree": 23, "disagree": 0, "too_close_to_tell": 3}, "on_each_pair's_order": {"agree": 247, "disagree": 32, "too_close_to_tell": 46}}, "r²SCAN+rVV10 against rev-vdW-DF2": {"on_each_member's_sign": {"agree": 25, "disagree": 0, "too_close_to_tell": 1}, "on_each_pair's_order": {"agree": 290, "disagree": 2, "too_close_to_tell": 33}, "mean_difference": 0.0512, "mean_absolute_difference_as_percent_of_the_mean_size": 11.3, "mean_absolute_difference_in_changes_between_members_as_percent_of_their_mean_size": 21.2}, "optB88-vdW against rev-vdW-DF2": {"on_each_member's_sign": {"agree": 25, "disagree": 0, "too_close_to_tell": 1}, "on_each_pair's_order": {"agree": 290, "disagree": 1, "too_close_to_tell": 34}, "mean_difference": -0.00846, "mean_absolute_difference_as_percent_of_the_mean_size": 6.4, "mean_absolute_difference_in_changes_between_members_as_percent_of_their_mean_size": 13.6}, "RPBE against rev-vdW-DF2": {"on_each_member's_sign": {"agree": 23, "disagree": 0, "too_close_to_tell": 3}, "on_each_pair's_order": {"agree": 267, "disagree": 22, "too_close_to_tell": 36}, "mean_difference": -0.107, "mean_absolute_difference_as_percent_of_the_mean_size": 20.3, "mean_absolute_difference_in_changes_between_members_as_percent_of_their_mean_size": 36.4}}}]}